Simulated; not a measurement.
{"formula": "SbAsSe3", "space_group": "Pnma", "property": "point defect", "of": {"defect": "Te on Sb's site"}, "method": {"name": "r²SCAN+rVV10 supercell at one k-point, searched from several starting structures in PBEsol, corrected for its size, and set against HSE06's band edges", "program": "VASP 6.6.1, with our DFT code for the band edges and the permittivity, and pydefect 0.10.1 for the correction"}, "notes": ["Charges from +1 to −1 were calculated, in a supercell of 60 atoms whose images lie 9.6 Å apart. There, at one mean-value k-point, away from Γ, VASP relaxed eleven defect structures with PBEsol, and then, with r²SCAN+rVV10, the best at each charge that the defect held. A relaxation stops, often at its first step in the second functional, once it is predicted to gain under 4 meV more in the first or 8 meV in the second, and that gain is counted. One that runs out of steps may have up to 50 meV left. The size correction (after Kumagai and Oba) uses a static permittivity of 23 to 132 by axis.", "Only the nearest neighbours are listed, so longer bonds may be left out.", "The remaining notes are on the crystal's structure and ground state.", "Without spin–orbit coupling, a narrow gap in r²SCAN+rVV10 of a compound of Sb, Te, Hg or Tl can be too wide as well as too narrow."], "structure": {"cell": {"a": 9.62, "b": 3.872, "c": 13.866}, "sites": [["Sb", "4c", 0.0293, 0.25, 0.1361], ["As", "4c", 0.1468, 0.25, 0.555], ["Se", "4c", 0.1656, 0.25, 0.9725], ["Se", "4c", 0.2991, 0.25, 0.7099], ["Se", "4c", 0.5023, 0.25, 0.1199]], "relaxed_in": "r²SCAN+rVV10", "starting_structure": "a calculated one from the Alexandria database"}, "values": {"host_band_gap_eV": 0.93, "stable_charges": [1, -1], "transition_levels": [{"charges": "+1/-1", "above_valence_band_eV": 0.64, "below_conduction_band_eV": 0.3}], "formation_energy_with_fermi_level_at_valence_band_top_eV": {"+1": -0.12, "0": 0.68, "-1": 1.15}, "formation_energy_with_fermi_level_in_mid_gap_eV": 0.34, "growth_for_these_energies": {"favours_the_defect": "most", "chemical_potentials_from_elements_at_0_K_eV": {"Te": -0.02, "Sb": -0.71}, "in_equilibrium_with": ["the phases into which the crystal would decompose, in its place", "solid Sb₂Se₃ from the Materials Project", "solid SbSe₂ (structure by analogy)", "solid Te₂Se from our own calculations"]}, "capture_of_a_carrier": {"charge_before": -1, "captures": "hole", "zero_phonon_line_eV": 0.47, "relaxation_energy_eV": 0.2, "mean_phonon_energy_meV": 15, "huang_rhys_factor": 13.6, "classical_barrier_to_nonradiative_capture_eV": 0.09, "emission_peak_if_radiative_eV": 0.27, "emission_width_at_300_K_eV": 0.24}}, "ground_state": {"method": "r²SCAN+rVV10", "program": "our DFT code", "energy_above_hull_meV_per_atom": 14, "magnetic_order": "none"}, "notes_on_the_results": {"notes": ["Aligned by the mean electrostatic potential, HSE06's valence-band top lies 0.14 eV below r²SCAN+rVV10's, and its conduction-band bottom 0.14 eV above r²SCAN+rVV10's, whose gap is 0.65 eV with the supercell's settings. These values leave out spin–orbit coupling, which narrows the ground state's gap by 0.03 eV. Unless it is said below, a deep level stays put while those edges move, so its depth changes by that edge's shift.", "The level (+1/−1) takes more than one electron at once (negative U), and there the charge 0 lies 0.16 eV higher.", "At a charge of +1, it has 5 Se at 2.58 to 3.03 Å, where Sb had 5 Se at 2.62 to 3.09 Å. At a charge of −1, it has 5 Se at 2.75 to 3.33 Å, where Sb had 5 Se at 2.62 to 3.09 Å, and lies 0.3 Å off the site.", "These energies put the crystal 14 meV per atom above its competing phases of other formulas, which is within the functional's error, so it is taken as level with them, which narrows the chemical potentials' range or fixes them.", "At a charge of −1 the defect can capture a hole from the valence-band top, which frees 0.47 eV. The atoms then move, by 7.2 amu^½ Å in mass-weighted distance, and give 0.20 eV to phonons, so the emission peaks at 0.27 eV. Of that relaxation, 0.06 eV is the correction for the cell's size, mostly for the ions' polarisation beyond it. The motion and its forces are only those within the cell. By the forces that set off that motion, the phonons' mean energy is 15 meV, and so the Huang–Rhys factor is 14. That makes the band 0.13 eV wide at half its height in the cold, and 0.24 eV at 300 K. The two states' parabolas cross 0.09 eV up, which is the classical barrier to capture without light. Any error in HSE06's gap passes into these energies. This capture is at the level (0/−1), 0.47 eV above the valence-band top and 0.46 eV below the conduction-band bottom. That isn't among the levels above, since the state at a charge of 0 misses being stable by 0.16 eV where it comes nearest. In that state, with one unpaired electron and 67% of the atoms' spin on one Te and one Se, it has 5 Se at 2.72 to 3.04 Å, where Sb had 5 Se at 2.62 to 3.09 Å. Stiff modes rule the phonons' mean energy, so the Huang–Rhys factor is a lower bound. In our tests in GaN, this method's emission peaks were 0.15 to 0.9 eV too low.", "With the Fermi level less than 0.12 eV above the valence-band top its energy is below zero, so it would form until it had pushed the Fermi level back."], "on_the_method": {"known_error": "Twenty donors' levels were 0.15 eV from measured ones on average, but the seven deeper than 0.1 eV were 0.4 off and the worst 1.4; formation energies were 0.5 eV off for Schottky and Frenkel pairs, nearly all in halides, and a like calculation of neutral oxygen vacancies was 0.8 eV off."}}, "run_times": {"this_property": ["Our DFT code, r²SCAN single point, 2 runs (20 atoms): 14 s (20 k-points) and 42 s (72 k-points) on 4 vCPUs.", "Our DFT code, r²SCAN single point with band energies (20 atoms, 48 k-points, bands at 75 k-points): 3 s on one H100 GPU.", "Our DFT code, r²SCAN single point with band energies, 4 runs (20 atoms, 48 k-points): from 17 s (bands at 17 k-points) to 67 s (bands at 24 k-points) on 4 vCPUs, summing to 2.1 min.", "Our DFT code, HSE06 single point with band energies (20 atoms, 32 k-points, bands at 9 k-points): 10 min on 32 vCPUs (Intel Xeon).", "Our DFT code, r²SCAN single point with band energies (20 atoms, 48 k-points, bands at 4 k-points): 35 s on 4 vCPUs (Intel Xeon 6975P-C).", "Our DFT code, r²SCAN DFPT Γ-point phonons, permittivity and Born charges with their ground state (20 atoms, 72 k-points, further k-points of its own for the field's response): 14 s on one H100 GPU.", "pydefect, finite-size charge corrections, 11 runs: 2 to 4 s each on 4 vCPUs (AMD EPYC), summing to 28 s.", "Its runs, timed or not, include those on the perfect crystal, and any on an element, but not those behind its hull of competing phases."]}}